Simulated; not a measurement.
{"formula": "CsGdMnSe3", "space_group": "Cmcm", "property": "lattice thermal conductivity", "of": {"temperature_K": 300}, "method": {"name": "the phonons' Boltzmann equation with three-phonon, four-phonon and isotope scattering but none by spins, and wave-like tunnelling between branches, on forces from r²SCAN+rVV10", "program": "The DFT code, phono3py 4.13 and FourPhonon 1.3, with our own scripts for the force constants", "known_error": "In our test of r²SCAN near 300 K on 44 crystals that are bonded in three dimensions, it lay typically 13% above single crystals' measured values and 50% above polycrystals', and one in ten was off by a factor of 2. None of those was a metal or a magnet, or held hydrogen."}, "notes": ["The conductivity is a mean over directions, for the perfect lattice as it is at 0 K, whether or not that survives to this temperature.", "The force constants were fitted to the forces in 58 randomly displaced supercells, with Born charges found by perturbation theory with PBEsol+U, on the crystal as relaxed in that, with a U of 3.9 eV on Mn.", "The strongest bonds set the cubic forces' share, which says little of a loosely held atom.", "The carriers' medians are weighted by the heat that each mode carries, and that of the free path needn't be the product of the other two. These medians follow whichever modes still carry the heat, so more scattering can raise them.", "The carriers' speed along a direction is only its part that way, and the figures that name no direction are of the mean.", "Branches are counted from the lowest at each wavevector.", "The phonons' mesh has 750 wavevectors, and a listed mode's share of the heat is that of all its equivalent wavevectors together. The modes nearest Γ also stand for the longer waves that the mesh misses, so their shares, and those of the lowest frequencies, depend on the mesh.", "Tunnelling between branches is in the conductivity, and is left out of the shares of the heat and of the medians.", "An element's sites are numbered in the order in which the structure lists them.", "The heat capacity and the diffusivity too are the vibrations' alone.", "Wavevectors q are in the reciprocal axes of the conventional cell.", "The remaining notes are on the crystal's structure and ground state.", "Without a U, the gap in r²SCAN+rVV10 of a compound with moments on an open d shell can be several times too narrow.", "r²SCAN+rVV10 can choose the wrong magnetic order, or give one to a crystal that really has none."], "caution": "The crystal's structure or ground state is in some doubt; see the notes after the results.", "values": {"conductivity_W_per_m_K": 1.5, "conductivity_by_axis_W_per_m_K": {"a": 2.4, "b": 0.69, "c": 1.4}, "isotopically_pure_conductivity_W_per_m_K": 1.5, "conductivity_in_100_nm_grains_W_per_m_K": 1.2, "conductivity_by_axis_within_one_100_nm_grain_W_per_m_K": {"a": 1.9, "b": 0.49, "c": 1.2}, "frequency_below_which_heat_is_carried_in_100_nm_grains_cm-1": {"50%": 50, "90%": 140}, "percent_of_heat_by_the_lowest_three_branches_in_100_nm_grains": 39, "lattice_thermal_diffusivity_mm2_per_s": 1.1, "isochoric_heat_capacity_MJ_per_m3_K": 1.31, "heat_carriers": {"median_free_path_nm": 13, "median_speed_km_per_s": 1.4, "median_lifetime_ps": 9.3, "percent_of_heat_capacity_that_carries_half_the_heat": 2.8}, "heat_carriers_along_the_best_direction": {"median_speed_km_per_s": 1.2, "median_lifetime_ps": 8.8, "percent_of_heat_capacity_that_carries_half_the_heat": 2.4}, "heat_carriers_along_the_worst_direction": {"median_speed_km_per_s": 1.0, "median_lifetime_ps": 18, "percent_of_heat_capacity_that_carries_half_the_heat": 0.3}, "frequency_below_which_heat_is_carried_cm-1": {"50%": 42, "90%": 127}, "percent_of_heat_by_frequency_cm-1": {"0 to 20": 23, "20 to 40": 25, "40 to 60": 23, "60 to 80": 10, "80 to 100": 7, "100 to 120": 2, "120 to 140": 2, "140 to 160": 3, "160 to 180": 2, "over 180": 3}, "percent_of_heat_by_branch": {"1": 13, "2": 16, "3": 22, "4": 8, "5": 5, "6": 4, "7 to 36": 33}, "modes_that_carry_the_most_heat": [{"branch": 3, "at": "q = (1/15, 0, 0)", "equivalent_wavevectors": 2, "frequency_cm-1": 18, "speed_km_per_s": 3.3, "lifetime_ps": 87, "percent_of_heat": 3.8}, {"branch": 2, "at": "q = (1/15, 0, 1/5)", "equivalent_wavevectors": 4, "frequency_cm-1": 18, "speed_km_per_s": 2.1, "lifetime_ps": 59, "percent_of_heat": 1.9}, {"branch": 3, "at": "q = (0, 1/5, 0)", "equivalent_wavevectors": 2, "frequency_cm-1": 11, "speed_km_per_s": 2.6, "lifetime_ps": 90, "percent_of_heat": 1.7}, {"branch": 2, "at": "q = (1/15, 0, 0)", "equivalent_wavevectors": 2, "frequency_cm-1": 11, "speed_km_per_s": 2.1, "lifetime_ps": 94, "percent_of_heat": 1.6}, {"branch": 2, "at": "q = (0, 0, 1/5)", "equivalent_wavevectors": 2, "frequency_cm-1": 13, "speed_km_per_s": 2.1, "lifetime_ps": 76, "percent_of_heat": 1.6}, {"branch": 2, "at": "q = (1/15, 1/5, 1/5)", "equivalent_wavevectors": 8, "frequency_cm-1": 19, "speed_km_per_s": 2.0, "lifetime_ps": 30, "percent_of_heat": 1.5}, {"branch": 1, "at": "q = (1/15, 1/5, 0)", "equivalent_wavevectors": 4, "frequency_cm-1": 12, "speed_km_per_s": 1.6, "lifetime_ps": 87, "percent_of_heat": 1.5}, {"branch": 3, "at": "q = (1/15, 1/5, 0)", "equivalent_wavevectors": 4, "frequency_cm-1": 21, "speed_km_per_s": 3.1, "lifetime_ps": 24, "percent_of_heat": 1.5}], "heat_capacity_weighted_anharmonic_linewidth_percent_of_frequency": 1.8, "cubic_forces_at_classical_thermal_displacements_percent_of_harmonic": 21, "four_phonon_percent_of_heat_carrying_phonons_scattering": 13, "tunnelling_percent_of_conductivity": 5}, "structure": {"cell": {"a": 4.205, "b": 15.741, "c": 11.109}, "sites": [["Cs", "4c", 0, 0.2605, 0.25], ["Gd", "4a", 0, 0, 0], ["Mn", "4c", 0, 0.5404, 0.25], ["Se", "4c", 0, 0.9473, 0.25], ["Se", "8f", 0, 0.3797, 0.5571]], "relaxed_in": "r²SCAN+rVV10", "starting_structure": "a measured one from the Crystallography Open Database"}, "ground_state": {"method": "r²SCAN+rVV10", "program": "dft", "energy_above_hull_meV_per_atom": 0, "magnetic_order": "antiferromagnetic"}, "notes_on_the_results": {"notes": ["The forces are those of the antiferromagnetic state that was calculated, at 0 K. Its spins then have less symmetry than the crystal, so the fit averages the force constants over their domains, and misses the harmonic forces by 0.7%. Heat that the spins carry is left out, and so is their scattering of phonons. That scattering would lower the lattice's part, above all where the spins are disordered. In our test at 300 K, MnF₂, MnO and MnTe, and NiO and Fe₂O₃ with a U, came out at 0.7 to 1.4 times their measured conductivities, but Cr₂O₃ at 3.4 times.", "The conductivity would be 17% higher without four-phonon scattering, and 2% lower in the relaxation-time approximation.", "Our own correction for the longest sound waves, which phono3py's mesh samples poorly, gives 9% of the conductivity.", "The grains' walls are taken to scatter every phonon. The conductivity in grains includes 0.07 W/(m K) of tunnelling, which was calculated again with the walls' scattering added to the modes' widths. The values by axis within one grain include tunnelling.", "Tunnelling isn't calculated again for the mean values without four-phonon scattering and with one isotope of each element, but is held at 0.07 W/(m K).", "By the fitted force constants, the lowest optical mode at Γ is 36 cm⁻¹, with 39% of its kinetic energy on Cs, 32% on Gd and 27% on Se (19% on Se2); and the lowest mode of the waves that double the cell, at q = (0, 0, 1/2), is 21 cm⁻¹, moving the atoms mostly along b, with 39% of its kinetic energy on Se (28% on Se2 and 12% on Se1), 27% on Cs and 26% on Gd. Under 40 cm⁻¹ the fit can be off by tens of cm⁻¹, and can hide a weak instability. A mode can be low because its atoms are heavy, so these shares needn't show which atom is held most loosely.", "A separate calculation of its harmonic spectrum, by frozen waves, found no imaginary mode at its own wavevectors.", "The remaining notes are on the crystal's structure and ground state.", "In its magnetic order, a distortion shifts atoms by up to 0.01 Å, which is averaged out in the structure that is given."]}, "run_times": {"this_property": ["Drawing of randomly displaced supercells: 2 s on 4 vCPUs (AMD EPYC).", "r²SCAN+rVV10 single point, 62 runs (spin-polarised): from 51 s (96 atoms, 2 k-points) to 4.9 min (120 atoms, 2×2×2 k-mesh) on 16 vCPUs (AMD EPYC), summing to 1.9 h.", "PBEsol+U single point (24 atoms, 12 k-points, spin-polarised): 38 s on 4 vCPUs (AMD EPYC).", "PBEsol+U single point (24 atoms, 60 k-points, spin-polarised): 38 s on 16 vCPUs (AMD EPYC).", "PBEsol+U relaxation (24 atoms, 12 k-points, spin-polarised, 5 steps): 23 s on 16 vCPUs (AMD EPYC).", "PBEsol+U single point with band energies, 3 runs (24 atoms, 60 k-points, spin-polarised): from 76 s (bands at 20 k-points) to 96 s (bands at 51 k-points) on 16 vCPUs (AMD EPYC), summing to 4.2 min.", "PBEsol+U DFPT permittivity and Born charges with their ground state (24 atoms, 24 k-points, further k-points of its own for the field's response, spin-polarised): 5.7 min on 16 vCPUs (AMD EPYC).", "phono3py and FourPhonon, phonon Boltzmann transport with three-phonon scattering and randomly sampled four-phonon processes, after a fit of force constants to given forces (12 atoms, 750 three-phonon q-points): 5.1 min on 16 vCPUs (AMD EPYC).", "Together these used 34 vCPU-hours."]}}